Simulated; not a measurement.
{"formula": "SnNbTe2", "space_group": "P-6m2", "property": "optical response and colour of a metal", "method": {"name": "r²SCAN+rVV10", "program": "dft", "known_error": "In our tests on 21 metals, its reflectance near 633 nm missed the measured one by 4 percentage points in the median, but by 19 to 28 in copper, TiN and AuAl₂, and in an earlier test by 38 in VN."}, "notes": ["The spectrum is that of independent particles, without local fields or spin–orbit coupling. The free electrons' damping isn't calculated, but taken as 0.1 eV. The transitions between bands are smeared by 0.1 eV, and their lifetimes, which would smooth peaks and dips, are left out.", "A reflectance is a flat surface's at normal incidence, and the colour is that of its mirror reflection in daylight. They and ε are means over polarisations. The film is free-standing and has that mean ε, and the sunlight is AM1.5G. The sphere is far smaller than the wavelength, and a value for a range is a mean over photon energy. The dip is the lowest clear local minimum from 390 to 750 nm, and its place is only rough.", "The lowest plasmon is taken as the first energy at which ε₁ rises through zero with an ε₂ under 2, or under 5 if that zero is sharp. The strongest peak of energy loss can lie far higher. Over 8 eV ε₁ often grazes zero, so the plasmon can be many eV wide, and another zero could have counted. Its energy hasn't been tested against measurement."], "values": {"unscreened_plasma_energy_of_free_electrons_eV": 3.37, "least_unscreened_plasma_energy_over_polarisations_eV": 1.5, "polarisation_of_plasmon_and_onset": "across c", "lowest_plasmon_eV": 17.39, "interband_onset_eV": null, "reflectance_percent": {"450 nm": 42, "550 nm": 42, "633 nm": 47, "650 nm": 48}, "permittivity_at_633_nm": {"ε1": 6.4, "ε2": 15}, "dip_in_reflectance": {"wavelength_nm": 420, "reflectance_percent": 39}, "interband_ε2": {"0.5 eV": 32, "0.75 eV": 23, "1 eV": 10, "1.25 eV": 10, "1.5 eV": 11, "2 eV": 15, "3 eV": 11, "5 eV": 9.7}, "colour_CIELAB": {"L*": 72, "a*": 3, "b*": 2, "C*": 4}, "sunlight_absorbed_by_an_opaque_piece_percent": 52, "daylight_through_a_10_nm_film_percent": 32, "width_of_hyperbolic_range_eV": 0.0, "absorption_of_a_small_sphere_in_water_um2_per_um3": {"400 to 700 nm": 14, "700 to 1350 nm": 6.2}, "mean_interband_ε2_from_800_to_2500_nm": 15}, "structure": {"cell": {"a": 3.623, "c": 9.904}, "sites": [["Sn", "1a", 0, 0, 0], ["Nb", "1d", "1/3", "2/3", 0.5], ["Te", "2g", 0, 0, 0.3162]], "relaxed_in": "r²SCAN+rVV10", "starting_structure": "a calculated one from the Alexandria database"}, "ground_state": {"method": "r²SCAN+rVV10", "program": "dft", "energy_above_hull_meV_per_atom": 115, "magnetic_order": "none"}, "notes_on_the_results": {"notes": ["The free electrons' plasma energy is 3.37 eV (4.0 across c and 1.5 along c). The plasmon is given for light polarised across c, where the crystal conducts best. That polarisation's ε₁ first rises through zero at 1.19 eV, but with an ε₂ of 12 that is too damped to count as a plasmon. The lowest zero that is sharp, or has little loss, is the plasmon at 17.39 eV.", "Up to 8 eV, the mean ε₂ of the transitions between bands has local peaks of 17 at 1.8 eV and 20 at 3.6 eV. For light polarised across c, the ε₂ of the transitions between bands is already over 1 at 0.3 eV, the lowest energy that is looked at, so no onset is given. A clear window, in which it stays under 1 just above the plasmon, is looked for only where the plasmon lies under 5 eV.", "Between 0.5 and 5 eV, a small sphere of it in water absorbs with its most prominent peak at 2.80 eV, where its cross-section for each volume is 18 μm² per μm³ and ε is 1.7 + 10i for the polarisation that absorbs most. By 5 eV that cross-section has risen further, to 65. The sphere's plasmon needs ε₁ near −3.5 and a small ε₂.", "From 6.92 eV to 8 eV, the highest that is looked at, ε₁ is negative for one polarisation and positive for another, and that is the widest of several such stretches. But to count as hyperbolic it has to be larger in size than ε₂ in both, and no such range is 0.05 eV wide. Within that stretch it comes nearest at 7.56 eV, where ε is 1.4 + 3.8i across c and −3.1 + 3.2i along c."]}, "run_times": {"this_property": ["r²SCAN+rVV10 single point with independent-particle optics (4 atoms, 720 k-points, 67 bands, k·p interpolation between the k-points): 47 s on 4 vCPUs (AMD EPYC)."]}}